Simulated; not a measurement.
{"formula": "Rb3TiSe3", "space_group": "C2/m", "property": "band gap", "method": {"name": "HSE06, without phonons or spin–orbit coupling", "program": "dft", "known_error": "We have no test on such magnets, and in our tests on 44 magnetic insulators of 3d metals HSE06 missed the measured gap by 0.7 eV on average."}, "notes": ["HSE06 can hold up moments and open a false gap in a compound that is really a metal, as many with one d electron or a mixed valence are.", "Coordinates of k are in the reciprocal axes of the conventional cell.", "The remaining notes are on the crystal's structure and ground state.", "r²SCAN+rVV10 can choose the wrong magnetic order, or give one to a crystal that really has none."], "caution": "The crystal's structure or ground state is in some doubt; see the notes after the results.", "values": {"band_gap_eV": 1.98, "gap_type": "direct", "valence_top_at": "zone-boundary point k = (0, 1, 0)", "conduction_bottom_at": "zone-boundary point k = (0, 1, 0)", "least_direct_gap_eV": 1.98, "sizes_of_the_largest_moments_within_atomic_spheres_μB": {"Ti": 0.56}}, "structure": {"cell": {"a": 8.865, "b": 13.294, "c": 8.458, "beta": 106.01}, "sites": [["Rb", "4g", 0, 0.169, 0], ["Rb", "4h", 0, 0.2854, 0.5], ["Rb", "4i", 0.3894, 0, 0.1323], ["Ti", "4i", 0.1437, 0, 0.6387], ["Se", "4i", 0.1305, 0, 0.3423], ["Se", "8j", 0.221, 0.3518, 0.2244]], "relaxed_in": "r²SCAN+rVV10", "starting_structure": "a calculated one from the Alexandria database"}, "ground_state": {"method": "r²SCAN+rVV10", "program": "dft", "energy_above_hull_meV_per_atom": 9, "band_gap_eV": 0.74, "magnetic_order": "antiferromagnetic", "kind_of_order_is_decided_in_this_method": false}, "notes_on_the_results": {"notes": ["The remaining notes are on the crystal's structure and ground state.", "The magnetic order is undecided, since the lowest states are too close to rank with confidence."]}, "run_times": {"this_property": ["HSE06 single point with band energies (14 atoms, 18 k-points, bands at 6 k-points, spin-polarised): 88 s on 16 vCPUs (Intel Xeon 6975P-C)."]}}